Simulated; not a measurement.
{"material": "Na(110) on TiC(001) (rock salt structure)", "family": "metal films on conducting carbides and nitrides", "design": {"metal": "Na(110)", "substrate": "TiC(001)"}, "interface": "Na(110) on TiC(001) (rock salt structure)", "metal_structure": "bcc", "model": "A clean film on a clean face, at 0 K. It is strained to a common cell with at least six of its atoms to a layer, and never to a smaller one or a multiple of that, even where the two lattices match, so it usually meets the face at many different sites. The work of adhesion is the work to part them, or twice the metal's surface energy if that is less. The contact angle follows from it by the Young–Dupré equation.", "method": "r²SCAN+rVV10 with PAW at 450 eV, in the DFT code. The learned potential PET-MAD searched for the face's reconstruction and the film's placing, and DFT relaxed the lowest that it found, with the ceramic's lower half held and the film's outer layers rigid. There is no dipole correction. Each material's crystal and surface energy, and an insulator's band edges, were calculated once beforehand, and aren't among this design's timed runs.", "check_against_measurements": {"summary": "The work of adhesion was compared with published wetting, mostly read at second hand (Samsonov 1980, Xiao 1996, Nicholas 1998, Frage 2002, and others). Nearly all is of liquid drops, whose works were divided by 0.78, the median ratio of the liquids' measured tensions to the calculated surface energies. Only six pairs on these crystals were scored, too few for a verdict. Changes between Ag, Cu, Co and Ni on TiN were 0.89 J/m² off, against 1.68 for predicting none. The one change of substrate was 2.7 J/m² off, against a single doubtful angle for Co on ZrN, so the least change is supported only for a change of metal. On TiN and TiC, Ag, Cu, Co and Sn came out 0.5 to 1.2 J/m² too high. Pairs that reacted in the laboratory or were disputed were left out, though some are allowed here, such as Co on TiC. The angle was not scored, and the height is unchecked. Those six are all on the rock salt structure. Two that were found later, Cu on Mo₂C and Ag on Ti₂SnC, were missed by 0.1 and 0.2 J/m². The second was calculated to wet fully, so its value is just twice silver's surface energy. The other structures are unchecked, as are films of Sb, Bi and compounds.", "properties": {"work of adhesion": {"bar": "missed, with an error in a change of 1.30 J/m² where at most 0.45 was allowed, on 4 independent changes where 8 were needed", "least_change_taken_as_resolved": "1.5 J/m²"}}}, "caution": "Some of these results are doubtful; see the notes after them.", "work_of_adhesion_J_per_m2": 0.53, "work_to_part_J_per_m2": 1.0, "work_to_part_before_sides_relax_J_per_m2": 1.11, "work_to_part_by_PET_MAD_J_per_m2": 0.92, "given_back_as_sides_relax_J_per_m2": {"film": 0.06, "ceramic": 0.06}, "contact_angle_degrees": 0, "metal_surface_energy_J_per_m2": 0.26, "ceramic_surface_energy_mean_of_both_faces_J_per_m2": 2.1, "first_layer_above_highest_ceramic_atom_angstrom": 2.5, "first_layer_to_nearest_ceramic_atom": {"Na–C": {"least_angstrom": 2.52, "mean_angstrom": 2.6, "film_atoms": 9, "film_atoms_near_the_least": 9, "near_means_within_angstrom": 0.35}, "Na–Ti": {"least_angstrom": 3.07, "mean_angstrom": 3.21, "film_atoms": 9, "film_atoms_near_the_least": 8, "near_means_within_angstrom": 0.35}}, "in_the_top_angstrom_of_a_cell_of_the_bare_face": "1 C and 1 Ti", "area_angstrom2": 112.0, "film_principal_strains": [0.0037, -0.0102], "angle_as_laid_between_film_shortest_in_plane_bond_and_face_shortest_repeat_degrees": 21.8, "k_mesh": [3, 2, 1], "structure_relaxed_by_PET_MAD": {"cell_angstrom": [[-9.166, 0.0, 0.0], [-3.055, -12.221, 0.0], [0.0, 0.0, 29.085]], "elements": ["C", "C", "C", "C", "C", "C", "C", "C", "C", "C", "C", "C", "Ti", "Ti", "Ti", "Ti", "Ti", "Ti", "Ti", "Ti", "Ti", "Ti", "Ti", "Ti", "C", "C", "C", "C", "C", "C", "C", "C", "C", "C", "C", "C", "Ti", "Ti", "Ti", "Ti", "Ti", "Ti", "Ti", "Ti", "Ti", "Ti", "Ti", "Ti", "C", "C", "C", "C", "C", "C", "C", "C", "C", "C", "C", "C", "Ti", "Ti", "Ti", "Ti", "Ti", "Ti", "Ti", "Ti", "Ti", "Ti", "Ti", "Ti", "C", "C", "C", "C", "C", "C", "C", "C", "C", "C", "C", "C", "Ti", "Ti", "Ti", "Ti", "Ti", "Ti", "Ti", "Ti", "Ti", "Ti", "Ti", "Ti", "Na", "Na", "Na", "Na", "Na", "Na", "Na", "Na", "Na", "Na", "Na", "Na", "Na", "Na", "Na", "Na", "Na", "Na", "Na", "Na", "Na", "Na", "Na", "Na", "Na", "Na", "Na", "Na", "Na", "Na", "Na", "Na", "Na", "Na", "Na", "Na"], "positions_angstrom": [[-7.638, -7.639, 5.5], [-7.638, -4.584, 5.5], [-7.638, -1.529, 5.5], [-4.583, -7.639, 5.5], [-4.583, -4.584, 5.5], [-4.583, -1.529, 5.5], [-7.638, -10.695, 5.5], [-10.693, -7.639, 5.5], [-1.527, -4.584, 5.5], [-1.527, -1.529, 5.5], [-4.583, -10.695, 5.5], [-10.693, -10.695, 5.5], [-9.166, -9.166, 5.599], [-9.166, -6.111, 5.599], [-9.166, -3.056, 5.599], [-6.11, -9.166, 5.599], [-6.11, -6.111, 5.599], [-6.11, -3.056, 5.599], [-6.11, -0.0, 5.599], [-3.055, -9.166, 5.599], [-3.055, -6.111, 5.599], [-3.055, -3.056, 5.599], [-3.055, -0.0, 5.599], [-9.166, -0.0, 5.599], [-9.166, -9.166, 7.687], [-9.166, -6.111, 7.687], [-9.166, -3.055, 7.687], [-6.111, -9.166, 7.687], [-6.111, -6.111, 7.687], [-6.111, -3.055, 7.687], [-6.111, 0.0, 7.687], [-3.055, -9.166, 7.687], [-3.055, -6.111, 7.687], [-3.055, -3.055, 7.687], [-3.055, 0.0, 7.687], [0.0, 0.0, 7.687], [-7.638, -7.638, 7.687], [-7.638, -4.583, 7.687], [-7.638, -1.528, 7.687], [-4.583, -7.638, 7.687], [-4.583, -4.583, 7.687], [-4.583, -1.528, 7.687], [-7.638, -10.694, 7.687], [-10.694, -7.638, 7.687], [-1.528, -4.583, 7.687], [-1.528, -1.528, 7.687], [-4.583, -10.694, 7.687], [-10.694, -10.694, 7.687], [-7.639, -7.64, 9.861], [-7.636, -4.583, 9.857], [-7.636, -1.531, 9.855], [-4.582, -7.639, 9.854], [-4.581, -4.587, 9.852], [-4.581, -1.531, 9.847], [-7.639, -10.697, 9.855], [-10.694, -7.643, 9.858], [-1.526, -4.587, 9.86], [-1.524, -1.53, 9.855], [-4.583, -10.695, 9.848], [-10.695, -10.695, 9.855], [-9.164, -9.166, 9.826], [-9.164, -6.11, 9.825], [-9.165, -3.054, 9.825], [-6.114, -9.164, 9.818], [-6.11, -6.11, 9.824], [-6.109, -3.055, 9.823], [-6.108, 0.004, 9.822], [-3.054, -9.164, 9.824], [-3.053, -6.111, 9.824], [-3.049, -3.055, 9.818], [-3.054, 0.001, 9.823], [0.0, -0.002, 9.821], [-9.165, -9.167, 12.088], [-9.165, -6.11, 12.062], [-9.165, -3.052, 12.092], [-6.116, -9.163, 12.052], [-6.112, -6.106, 12.09], [-6.107, -3.053, 12.096], [-9.162, -12.22, 12.07], [-3.06, -9.164, 12.098], [-3.053, -6.111, 12.102], [-3.05, -3.054, 12.05], [-6.11, -12.22, 12.086], [-3.058, -12.219, 12.068], [-7.64, -7.637, 11.916], [-7.635, -4.58, 11.907], [-7.626, -1.518, 11.9], [-4.593, -7.638, 11.9], [-4.568, -4.58, 11.896], [-4.566, -1.539, 11.885], [-7.636, -10.701, 11.91], [-10.69, -7.644, 11.908], [-1.52, -4.587, 11.912], [-1.523, -1.524, 11.91], [-4.595, -10.686, 11.889], [-10.701, -10.703, 11.901], [-8.498, -2.751, 14.554], [-12.091, -3.114, 14.507], [-9.192, -6.099, 14.544], [-15.073, -5.221, 14.55], [-12.365, -7.214, 14.573], [-9.707, -9.528, 14.551], [-15.355, -9.187, 14.514], [-12.724, -11.812, 14.523], [-14.744, -0.494, 14.516], [-7.539, -0.055, 17.591], [-10.918, -1.447, 17.613], [-8.532, -4.228, 17.738], [-14.41, -2.798, 17.538], [-11.952, -5.404, 17.614], [-9.532, -8.124, 17.729], [-15.282, -6.945, 17.64], [-12.86, -9.546, 17.545], [-16.334, -10.938, 17.584], [-7.989, -2.11, 20.609], [-11.383, -3.468, 20.609], [-9.007, -6.184, 20.609], [-14.778, -4.826, 20.609], [-12.402, -7.542, 20.609], [-10.026, -10.258, 20.609], [-15.797, -8.9, 20.609], [-13.42, -11.616, 20.609], [-13.76, -0.752, 20.609], [-7.479, -0.073, 23.585], [-10.874, -1.431, 23.585], [-8.498, -4.147, 23.585], [-14.269, -2.789, 23.585], [-11.893, -5.505, 23.585], [-9.516, -8.221, 23.585], [-15.287, -6.863, 23.585], [-12.911, -9.579, 23.585], [-16.306, -10.937, 23.585]]}, "structure_relaxed_by_DFT": {"cell_angstrom": [[-9.166, 0.0, 0.0], [-3.055, -12.221, 0.0], [0.0, 0.0, 29.085]], "elements": ["C", "C", "C", "C", "C", "C", "C", "C", "C", "C", "C", "C", "Ti", "Ti", "Ti", "Ti", "Ti", "Ti", "Ti", "Ti", "Ti", "Ti", "Ti", "Ti", "C", "C", "C", "C", "C", "C", "C", "C", "C", "C", "C", "C", "Ti", "Ti", "Ti", "Ti", "Ti", "Ti", "Ti", "Ti", "Ti", "Ti", "Ti", "Ti", "C", "C", "C", "C", "C", "C", "C", "C", "C", "C", "C", "C", "Ti", "Ti", "Ti", "Ti", "Ti", "Ti", "Ti", "Ti", "Ti", "Ti", "Ti", "Ti", "C", "C", "C", "C", "C", "C", "C", "C", "C", "C", "C", "C", "Ti", "Ti", "Ti", "Ti", "Ti", "Ti", "Ti", "Ti", "Ti", "Ti", "Ti", "Ti", "Na", "Na", "Na", "Na", "Na", "Na", "Na", "Na", "Na", "Na", "Na", "Na", "Na", "Na", "Na", "Na", "Na", "Na", "Na", "Na", "Na", "Na", "Na", "Na", "Na", "Na", "Na", "Na", "Na", "Na", "Na", "Na", "Na", "Na", "Na", "Na"], "positions_angstrom": [[-7.638, -7.639, 5.5], [-7.638, -4.584, 5.5], [-7.638, -1.529, 5.5], [-4.583, -7.639, 5.5], [-4.583, -4.584, 5.5], [-4.583, -1.529, 5.5], [-7.638, -10.695, 5.5], [-10.693, -7.639, 5.5], [-1.527, -4.584, 5.5], [-1.527, -1.529, 5.5], [-4.583, -10.695, 5.5], [-10.693, -10.695, 5.5], [-9.166, -9.166, 5.599], [-9.166, -6.111, 5.599], [-9.166, -3.056, 5.599], [-6.11, -9.166, 5.599], [-6.11, -6.111, 5.599], [-6.11, -3.056, 5.599], [-6.11, -0.0, 5.599], [-3.055, -9.166, 5.599], [-3.055, -6.111, 5.599], [-3.055, -3.056, 5.599], [-3.055, -0.0, 5.599], [-9.166, -0.0, 5.599], [-9.166, -9.166, 7.687], [-9.166, -6.111, 7.687], [-9.166, -3.055, 7.687], [-6.111, -9.166, 7.687], [-6.111, -6.111, 7.687], [-6.111, -3.055, 7.687], [-6.111, 0.0, 7.687], [-3.055, -9.166, 7.687], [-3.055, -6.111, 7.687], [-3.055, -3.055, 7.687], [-3.055, 0.0, 7.687], [0.0, 0.0, 7.687], [-7.638, -7.638, 7.687], [-7.638, -4.583, 7.687], [-7.638, -1.528, 7.687], [-4.583, -7.638, 7.687], [-4.583, -4.583, 7.687], [-4.583, -1.528, 7.687], [-7.638, -10.694, 7.687], [-10.694, -7.638, 7.687], [-1.528, -4.583, 7.687], [-1.528, -1.528, 7.687], [-4.583, -10.694, 7.687], [-10.694, -10.694, 7.687], [-7.64, -7.638, 9.858], [-7.638, -4.581, 9.852], [-7.637, -1.526, 9.853], [-4.584, -7.636, 9.85], [-4.581, -4.584, 9.85], [-4.581, -1.53, 9.845], [-7.641, -10.694, 9.854], [-10.693, -7.64, 9.852], [-1.525, -4.584, 9.859], [-1.524, -1.528, 9.854], [-4.583, -10.691, 9.846], [-10.694, -10.694, 9.853], [-9.165, -9.167, 9.812], [-9.165, -6.11, 9.815], [-9.166, -3.053, 9.811], [-6.116, -9.164, 9.812], [-6.112, -6.109, 9.809], [-6.11, -3.055, 9.805], [-6.109, 0.0, 9.809], [-3.055, -9.165, 9.804], [-3.053, -6.111, 9.808], [-3.049, -3.057, 9.812], [-3.055, 0.0, 9.807], [-0.001, 0.0, 9.81], [-9.169, -9.17, 12.088], [-9.165, -6.111, 12.072], [-9.162, -3.052, 12.091], [-6.113, -9.167, 12.062], [-6.11, -6.104, 12.089], [-6.105, -3.056, 12.089], [-9.16, -12.225, 12.081], [-3.059, -9.162, 12.092], [-3.055, -6.117, 12.094], [-3.052, -3.054, 12.061], [-6.11, -12.221, 12.064], [-3.06, -12.216, 12.079], [-7.64, -7.636, 11.919], [-7.636, -4.576, 11.902], [-7.629, -1.522, 11.904], [-4.591, -7.637, 11.894], [-4.574, -4.582, 11.895], [-4.571, -1.536, 11.886], [-7.637, -10.703, 11.912], [-10.693, -7.645, 11.9], [-1.523, -4.586, 11.919], [-1.527, -1.52, 11.913], [-4.592, -10.685, 11.889], [-10.701, -10.699, 11.902], [-8.63, -2.773, 14.616], [-12.138, -3.114, 14.577], [-9.183, -6.123, 14.613], [-15.12, -5.215, 14.599], [-12.348, -7.214, 14.6], [-9.654, -9.516, 14.603], [-15.342, -9.173, 14.583], [-12.688, -11.775, 14.59], [-14.771, -0.502, 14.584], [-7.541, -0.053, 17.599], [-10.928, -1.431, 17.569], [-8.536, -4.212, 17.714], [-14.414, -2.803, 17.538], [-11.92, -5.386, 17.558], [-9.522, -8.144, 17.704], [-15.304, -6.936, 17.603], [-12.869, -9.531, 17.539], [-16.325, -10.96, 17.548], [-7.99, -2.112, 20.596], [-11.385, -3.47, 20.596], [-9.009, -6.185, 20.596], [-14.78, -4.827, 20.596], [-12.404, -7.543, 20.596], [-10.027, -10.259, 20.596], [-15.798, -8.901, 20.596], [-13.422, -11.617, 20.596], [-13.762, -0.754, 20.596], [-7.481, -0.075, 23.572], [-10.876, -1.433, 23.572], [-8.5, -4.148, 23.572], [-14.271, -2.791, 23.572], [-11.894, -5.506, 23.572], [-9.518, -8.222, 23.572], [-15.289, -6.864, 23.572], [-12.913, -9.58, 23.572], [-16.308, -10.938, 23.572]]}, "work_of_adhesion_is_capped": "The calculated work to part is larger than the metal's own work of cohesion, so the work of adhesion is the latter. The work to part is the interface's, and a margin of under about 0.1 J/m² doesn't settle which would break first.", "notes_on_the_results": {"warnings": ["The first layer's atoms have moved sideways against one another by 0.7 Å in rms, so that layer has turned or rearranged under the rest of the film, and the results are for that structure. In PET-MAD this placing takes 0.92 J/m² to part, against a median of 0.92 for all 16."]}, "run_times": ["search of a film's placings with PET-MAD (132 atoms): 73 s on 16 vCPUs (AMD EPYC).", "r²SCAN+rVV10 relaxation of a slab, 5 runs (36 to 132 atoms): 21 to 284 s each on 16 vCPUs (AMD EPYC, Intel Xeon)."]}